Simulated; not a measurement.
{"formula": "Ba4VN4", "space_group": "P-1", "property": "Seebeck coefficient against doping and temperature", "of": {"carriers": "electrons"}, "method": {"name": "Boltzmann equation at a constant relaxation time, on r²SCAN's bands with spin–orbit coupling", "program": "The DFT code and BoltzTraP2 26.3.1", "known_error": "In our tests on 18 doped crystals with gaps under 1 eV in r²SCAN, it missed 76 measured coefficients by 24 μV/K in the median, and nine in ten by under 100. Our checks add no k-points between the lines that a note describes, so a value can occasionally be off by several times what they show, above all where many bands cross near an edge, as in a supercell."}, "notes": ["Each mass is that of one parabolic band with as many electrons and the same conductivity or Seebeck coefficient. Those are of the electrons alone, and count the undoped crystal's own among them.", "The values without an axis are for grains of all orientations side by side. In so low a symmetry the axes are the conductivity's principal ones, which are found anew at each doping and temperature.", "While one sign of carrier conducts, the coefficient depends on how the relaxation time changes with energy, and not on its length. The second set of values has scattering in proportion to the density of states, which in doped crystals missed measurements by more, nearly always falling short, and sometimes had the wrong sign.", "The highest power factor is sought among the dopings of 10¹⁷ to 10²¹ per cm³ that give the coefficient the carriers' own sign, and leave the Fermi level within 0.5 eV of the gap.", "Doping only moves the Fermi level in the static crystal's bands, which is crude at 10²¹ per cm³. Phonon drag and polarons are left out, and whether the crystal can be so doped or so heated isn't calculated."], "caution": "Some of these results are doubtful; see the notes after them.", "structure": {"cell": {"a": 6.666, "b": 7.185, "c": 9.863, "alpha": 69.52, "beta": 75.48, "gamma": 69.77}, "sites": [["Ba", "2i", 0.0858, 0.2429, 0.4439], ["Ba", "2i", 0.1733, 0.1803, 0.0277], ["Ba", "2i", 0.3893, 0.6968, 0.8543], ["Ba", "2i", 0.4, 0.3012, 0.6585], ["V", "2i", 0.1768, 0.685, 0.2187], ["N", "2i", 0.0599, 0.0944, 0.7839], ["N", "2i", 0.1336, 0.4949, 0.1542], ["N", "2i", 0.245, 0.5538, 0.4046], ["N", "2i", 0.4143, 0.7601, 0.1027]], "relaxed_in": "r²SCAN", "starting_structure": "a calculated one from the Materials Project"}, "values": {"net_doping_per_cm3": [1e+18, 1e+19, 1e+20, 1e+21], "seebeck_coefficient_microvolt_per_K": {"300 K": [-108, -291, -166, -58], "600 K": [-17, -43, -180, -99], "900 K": [-12, -18, -71, -120]}, "seebeck_coefficient_with_scattering_by_density_of_states_microvolt_per_K": {"300 K": [-174, -234, -81, -5], "600 K": [-19, -36, -108, -34], "900 K": [15, 12, -22, -58]}, "seebeck_coefficient_by_axis_microvolt_per_K": {"best conducting": {"300 K": [-14, -268, -159, -63], "600 K": [66, 39, -149, -101], "900 K": [54, 48, -11, -118]}, "second": {"300 K": [-240, -306, -161, -56], "600 K": [-129, -146, -196, -95], "900 K": [-85, -90, -124, -121]}, "third": {"300 K": [-274, -332, -187, -48], "600 K": [-184, -199, -233, -100], "900 K": [-173, -175, -191, -124]}}, "conductivity_over_relaxation_time_1e18_per_ohm_m_s": {"300 K": [0.17, 0.38, 3.1, 17], "600 K": [1.7, 1.8, 2.7, 15], "900 K": [4.3, 4.3, 4.5, 12]}, "conductivity_over_relaxation_time_by_axis_1e18_per_ohm_m_s": {"best conducting": {"300 K": [0.31, 0.62, 4.8, 26], "600 K": [3.3, 3.2, 4.2, 22], "900 K": [8.1, 8.1, 7.9, 19]}, "second": {"300 K": [0.12, 0.31, 2.5, 15], "600 K": [1.1, 1.2, 2.1, 12], "900 K": [2.7, 2.7, 3.1, 9.5]}, "third": {"300 K": [0.082, 0.23, 2.0, 11], "600 K": [0.87, 0.92, 1.8, 10], "900 K": [2.1, 2.1, 2.6, 9.0]}}, "undoped_seebeck_coefficient_microvolt_per_K": {"300 K": -41, "600 K": -14, "900 K": -11}, "undoped_seebeck_coefficient_with_scattering_by_density_of_states_microvolt_per_K": {"300 K": -132, "600 K": -17, "900 K": 16}, "undoped_seebeck_coefficient_by_axis_microvolt_per_K": {"best conducting": {"300 K": 59, "600 K": 69, "900 K": 54}, "second": {"300 K": -198, "600 K": -127, "900 K": -85}, "third": {"300 K": -229, "600 K": -182, "900 K": -172}}, "undoped_conductivity_over_relaxation_time_1e18_per_ohm_m_s": {"300 K": 0.16, "600 K": 1.7, "900 K": 4.3}, "undoped_conductivity_over_relaxation_time_by_axis_1e18_per_ohm_m_s": {"best conducting": {"300 K": 0.31, "600 K": 3.3, "900 K": 8.1}, "second": {"300 K": 0.11, "600 K": 1.1, "900 K": 2.7}, "third": {"300 K": 0.074, "600 K": 0.86, "900 K": 2.1}}, "undoped_carriers_of_each_sign_per_cm3": {"300 K": 2.6e+18, "600 K": 4.1e+19, "900 K": 1.4e+20}, "fermi_level_above_the_conduction_band_bottom_eV": {"300 K": [-0.06, -0.03, 0.04, 0.16], "600 K": [-0.07, -0.06, -0.01, 0.14], "900 K": [-0.08, -0.08, -0.05, 0.11]}, "conductivity_mass_in_electron_masses": {"300 K": [0.81, 0.81, 0.91, 1.6], "600 K": [1.3, 1.3, 1.3, 1.9], "900 K": [1.8, 1.8, 1.9, 2.3]}, "seebeck_mass_in_electron_masses": {"300 K": [1.4, 1.4, 1.5, 2.0], "600 K": [1.7, 1.7, 1.8, 1.8], "900 K": [1.8, 1.8, 1.8, 1.7]}, "highest_power_factor_over_relaxation_time_1e10_W_per_m_K2_s": {"300 K": 9.2, "600 K": 18, "900 K": 18}, "doping_at_that_power_factor_per_cm3": {"300 K": 3e+20, "600 K": 4e+20, "900 K": 9e+20}, "seebeck_coefficient_at_that_power_factor_microvolt_per_K": {"300 K": -118, "600 K": -148, "900 K": -127}, "gap_of_these_bands_eV": 0.16}, "ground_state": {"method": "r²SCAN", "program": "dft", "energy_above_hull_meV_per_atom": 26, "magnetic_order": "none"}, "notes_on_the_results": {"notes": ["The undoped crystal's own electrons and holes change the coefficient by 10 μV/K or more up to 10¹⁹ per cm³ at 300 K, up to 10²⁰ at 600 K and up to 10²¹ at 900 K, and the second set's often at heavier doping and lower temperature too. Those values hang on the gap, and on giving electrons and holes the same relaxation time. r²SCAN usually makes a gap too narrow. HSE06 gives these bands a gap of 0.36 eV.", "The bands have a gap of 0.16 eV, against a gap of 0.16 eV without spin–orbit coupling.", "Within 0.3 eV of their bottom, the conduction bands have minima at a point near k = (0.23, 0.63, 0.42) (2 valleys), at a point near k = (0.47, 0.13, 0.37) (2 valleys, 0.09 eV higher) and at a point near k = (0.6, 0.3, 0.5) (2 valleys, 0.21 eV higher). Here k is in the reciprocal axes of the conventional cell. Valleys with a barrier of under 15 meV between them count as one. Where two bands cross, the interpolation can make the crossing look like a valley.", "The sums count the calculated bands' states within 1.2 eV of the band edges, with BoltzTraP2's limit on the Fermi function's argument (fd._FD_XMAX) set to 60. For the second set, our script finds the mean squared velocity at each energy in bins of 0.005 meV, on up to eight randomly shifted k-meshes.", "BoltzTraP2 interpolated the bands from 1,460 k-points that symmetry leaves distinct, and misses further points near the edges by about 1 meV. The crystal's lattice planes lie up to 9.1 Å apart, so each k-point near a band edge was put on a line of 16 across the zone, at right angles to those planes. As a check, the sums were repeated with lines of half as many, and with a Fourier series that is smoother from one line to the next, and on a coarser mesh of the interpolated bands, each time with other random shifts. That changes the given tables of Seebeck coefficients and conductivities by 1% or less, with a coefficient's size taken as at least 86 μV/K and at most 500.", "The undoped values hang on the gap, and the coefficient above all on the assumption that electrons and holes have the same relaxation time. At 900 K the two sets disagree even in its sign, so the bands alone don't settle it.", "The remaining notes are on the crystal's structure and ground state.", "In r²SCAN, a gap as narrow as this crystal's is often half the real one, or less."]}, "run_times": {"this_property": ["r²SCAN+SOC single point with band energies, 4 runs (18 atoms, 48 k-points): from 70 s (bands at 62 k-points) to 2.7 min (bands at 214 k-points) on 16 vCPUs, summing to 8.2 min.", "r²SCAN+SOC single point with band energies, 4 runs (18 atoms, 48 k-points): from 3.5 min (bands at 236 k-points) to 6.8 min (bands at 237 k-points) on 16 vCPUs (Intel Xeon), summing to 21 min.", "BoltzTraP2, band interpolation and Boltzmann transport, 4 runs (18 atoms, 7 bands): from 13 s (1,072 irreducible k-points) to 23 s (1,460 irreducible k-points) on 4 vCPUs, summing to 70 s.", "BoltzTraP2, band interpolation and search for valleys (18 atoms, 7 bands, 521 irreducible k-points): 4 s on 4 vCPUs (AMD EPYC).", "Together these used 7.9 vCPU-hours."]}}